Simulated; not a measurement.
{"subject": "A step of wet etching: the Si–C bond of Si(OH)₃–CH₂Si(OH)₃, attacked in water by OH⁻, with 3 further water molecules", "context": "The cluster is a free molecule that stands for one site of SiC or SiCO, with no lattice to hold it. The etchant is met in TMAH, KOH and ammonia baths. Clusters and etchants are crossed systematically, so this needn't be a workable etch, and one step's rate isn't a film's etch rate.", "cluster_smiles": "O[Si](O)(O)[CH2:2][Si:1](O)(O)O", "etchant_smiles": "[OH-:3]", "numbered_atoms": "1 is the centre, 2 leaves it, and 3 or an atom like it attacks. Protons on N, O, S and halogens are free to move, so the names are of the starting forms.", "total_charge": -1, "method": {"search": "A learned potential (OrbMol-v2), with a correction for the solvent that we fitted to DFT, searched at random for the complexes, intermediates and saddles, with protons passing directly or by way of the other molecules. It kept only paths on which the named etchant breaks the named bond, though a water may bind the centre too, and which leave the cluster's other bonds whole. So an attack by another of the molecules, on another bond or on a capping group may be faster. Most of that search ran on a quicker network that we taught to copy the potential, which then refined the lowest. All structures are closed shells, so no path by way of radicals, or of the solid's own electrons and holes, was searched.", "structures_and_vibrations": "B3LYP-D4 in PySCF, in a C-PCM continuum of water with SMD's radii (but at least 2 Å for metals), then converged the lowest candidates, followed each saddle downhill to both its ends by relaxations in short steps, and gave the vibrations, by differences of its forces. Its basis is def2-SVP on H to F, and def2-TZVP on heavier atoms without the main groups' f functions, with diffuse functions on N, chalcogens and halogens. Every structure, vibration and energy here is from DFT or beyond. ", "energies": "Final energies are single points by PySCF, in the def2-TZVPD basis with density fitting, in SMD's continuum of water at 25 °C, with SMD18's radii for Br and I and at least 2 Å for each metal. Elements past Kr have def2's scalar-relativistic core potentials, and there is no other relativity, no spin–orbit coupling and no counterpoise correction. The second continuum is C-PCM, with 1.2 times the van der Waals radii (1.32 Å for H, and at least 2.4 Å for metals) and no surface tensions. The values in a vacuum are on the same structures. There most ions with two or more negative charges don't bind their last electrons, which only the basis holds in. CCSD(T) is a composite estimate of its basis limit in a vacuum, with ωB97M-V's solvation energy added: Hartree–Fock in quadruple zeta, MP2's correlation extrapolated from triple and quadruple zeta (both by PySCF), and Psi4's DLPNO-CCSD(T) less its local MP2 in triple zeta, with its normal cut-offs, but for a tight one on pairs and looser ones on triples. The bases are jun-cc-pV(n+d)Z for H, B to F and Al to Cl, cc-pwCVnZ for the d block, and aug-cc-pwCVnZ less its highest diffuse shell for the heavier p block, with core potentials from Cu on. The d block's outer cores and the heavier p block's d shells are correlated, and other cores are frozen. On 14 small reactions of ours, the local approximation was 0.014 eV (0.6% of their mean size) from canonical CCSD(T) on average, and at most 0.04 eV (3%), and bound every complex a little too weakly.", "charges_and_bond_orders": "Charges, Wiberg's bond orders (both in intrinsic atomic orbitals) and frontier levels are ωB97M-V's in SMD. Atoms are numbered by their lines in that point's own structure, and angles are in degrees.", "free_energies": "A free energy adds to each method's energy the zero-point and thermal terms of a rigid rotor and harmonic oscillator, with Grimme's free-rotor entropy for soft modes, at 1 mol/L. Each state is the lowest arrangement that was found for it, with no symmetry number or entropy of conformers, so values are for one bond. Changes of conformer and of hydrogen bonds, the moves of protons away from an intermediate's centre or within the reactants' and products' complexes, and a metal's uptake of water are all taken to be fast.", "barriers_and_rates": "The barrier is the largest rise in free energy along the path, from the separate reactants, their complex, or any intermediate that is reached before that rise's top. B3LYP-D4, with estimated thermal terms, judges which minima off the path are so reached. But where such a minimum seemed deep enough to raise the barrier, and its way in lay within about 30 kJ/mol of that top, ωB97M-V at 25 °C settles it for all methods. Every method's barrier is along the path that is lowest by ωB97M-V, which needn't be its own lowest. Rates are Eyring's, with no tunnelling or recrossing. The continuum is that of pure water at 25 °C at every temperature, which is a rough stand-in for a hot or concentrated bath, and its own entropy is counted in the energy. Bringing molecules together costs a gas's entropy here, so a barrier from the separate reactants probably grows too fast with temperature, by roughly 15 kJ/mol in 100 K, and these rates give no reliable activation energy."}, "known_errors": "These calculations missed their check against measurements, in every method. On 31 measured rates of molecules in water, ωB97M-V's barriers are 13 kJ/mol (17%) off on average, which is over a hundredfold in rate. It orders 49 of 53 clearly different pairs of molecules' rates rightly, but its differences are about as far off as the measured ones are large. Against 19 etch rates of Si, Ge and their compounds, each taken as one site's barrier, it's 27 kJ/mol (30%) off, and orders only 16 of 21 clear pairs rightly, so it doesn't predict selectivities. Its 22 activation energies are 30 kJ/mol (51%) too low on average. No molecule tested an oxidation, fluoride's attack on Si, or any bond of Si or Ge but Si–O, and nothing tested HfO₂, ZrO₂, a low-k film or any III–V compound but AlN. Water's own path also runs in such a bath, so a barrier above water's doesn't mean that this etchant slows the step. In our own tests, three new searches in place of the one, with an earlier and less thorough way of following them up, moved 102 barriers by 4 kJ/mol (6%) on average, 13 of them by over 10, and by at most 26. Converging and vibrating the structures again in a triple-zeta basis on every atom moved 21 smaller cases' barriers by 1.2 kJ/mol (1.4%) on average, and by at most 4. The forces leave out the grid's response. Adding it, on a finer grid, moved 34 structures' free energies by 0.3 kJ/mol on average (0.4% of a typical barrier), and by at most 3.", "separate_reactants": {"about": "The zero of every level is the cluster alone at 1 mol/L, and the etchant together with its waters at 1 mol/L, each in the continuum.", "cluster": {"centre": "Si6", "centre's_charge": 1.86, "centre's_neighbours": [{"atoms": "Si6–C5", "group": "CH₂(Si), which leaves", "length_ang": 1.85, "bond_order": 0.76, "charge": -1.21}, {"atoms": "Si6–O7", "group": "OH", "length_ang": 1.653, "bond_order": 0.73, "charge": -0.91, "hydrogen_bonds_accepted": 1, "angle_from_the_leaving_atom": 104}, {"atoms": "Si6–O8", "group": "OH", "length_ang": 1.646, "bond_order": 0.75, "charge": -0.92, "hydrogen_bonds_accepted": 0, "angle_from_the_leaving_atom": 112}, {"atoms": "Si6–O9", "group": "OH", "length_ang": 1.643, "bond_order": 0.76, "charge": -0.91, "hydrogen_bonds_accepted": 0, "angle_from_the_leaving_atom": 116}], "highest_filled_eV": -10.774, "lowest_empty_eV": 0.57, "imaginary_modes_counted_as_real_per_cm": ["9i"]}, "etchant_with_its_waters": {"molecules": "OH⁻ + 3 H₂O", "highest_filled_eV": -9.85}}, "mechanism": "associative: the centre takes a new group, and the bond breaks afterwards", "lowest_path_found": [{"point": "the reactants' complex", "molecules": "Si₂CH₇O₆⁻ + 4 H₂O", "free_energy_at_25_C_kJ_per_mol": {"ωB97M-V": -9.8, "PBE0-D3(BJ)": -15.8, "r²SCAN-D4": -20.5, "LC-ωPBE-D3(BJ)": -4.2, "ωB97M-V in C-PCM": -14.2}, "energy_without_thermal_terms_by_ωB97M-V_kJ_per_mol": -97.2, "centre": "Si6", "centre's_charge": 1.84, "centre's_neighbours": [{"atoms": "Si6–C5", "group": "CH₂(Si), which leaves", "length_ang": 1.846, "bond_order": 0.78, "charge": -1.21}, {"atoms": "Si6–O7", "group": "OH", "length_ang": 1.653, "bond_order": 0.73, "charge": -0.92, "hydrogen_bonds_accepted": 1, "angle_from_the_leaving_atom": 112}, {"atoms": "Si6–O8", "group": "OH", "length_ang": 1.655, "bond_order": 0.74, "charge": -0.92, "hydrogen_bonds_accepted": 0, "angle_from_the_leaving_atom": 107}, {"atoms": "Si6–O9", "group": "OH", "length_ang": 1.644, "bond_order": 0.76, "charge": -0.94, "hydrogen_bonds_accepted": 0, "angle_from_the_leaving_atom": 114}]}, {"point": "saddle 1", "what": "Between the two ends of its descents, Si6–O10 forms and H16 moves from O10 to O4.", "unstable_mode_per_cm": "752i", "that_mode_mostly_changes": ["O4–H16", "O10–H16"], "free_energy_at_25_C_kJ_per_mol": {"ωB97M-V": 31.4, "PBE0-D3(BJ)": 31.9, "r²SCAN-D4": 23.2, "LC-ωPBE-D3(BJ)": 34.1, "ωB97M-V in C-PCM": 28.8}, "energy_without_thermal_terms_by_ωB97M-V_kJ_per_mol": -46.9, "centre": "Si6", "centre's_charge": 1.78, "centre's_neighbours": [{"atoms": "Si6–C5", "group": "CH₂(Si), which leaves", "length_ang": 1.888, "bond_order": 0.74, "charge": -1.19}, {"atoms": "Si6–O7", "group": "OH", "length_ang": 1.694, "bond_order": 0.68, "charge": -0.89, "hydrogen_bonds_accepted": 1, "angle_from_the_leaving_atom": 122}, {"atoms": "Si6–O8", "group": "OH", "length_ang": 1.678, "bond_order": 0.72, "charge": -0.92, "hydrogen_bonds_accepted": 0, "angle_from_the_leaving_atom": 118}, {"atoms": "Si6–O9", "group": "OH", "length_ang": 1.757, "bond_order": 0.57, "charge": -0.91, "hydrogen_bonds_accepted": 1, "angle_from_the_leaving_atom": 98}, {"atoms": "Si6–O10", "group": "OH₂", "length_ang": 1.974, "bond_order": 0.38, "charge": -0.8, "hydrogen_bonds_accepted": 0, "angle_from_the_leaving_atom": 86}], "other_changing_bonds": [{"atoms": "O4–H16", "length_ang": 1.247, "bond_order": 0.39}, {"atoms": "O10–H16", "length_ang": 1.186, "bond_order": 0.45}]}, {"point": "intermediate 1", "what": "an adduct", "molecules": "Si₂CH₉O₇⁻ + 3 H₂O", "free_energy_at_25_C_kJ_per_mol": {"ωB97M-V": 15.7, "PBE0-D3(BJ)": 18.3, "r²SCAN-D4": 12.6, "LC-ωPBE-D3(BJ)": 20.9, "ωB97M-V in C-PCM": 13.2}, "energy_without_thermal_terms_by_ωB97M-V_kJ_per_mol": -73.7, "centre": "Si6", "centre's_charge": 1.77, "centre's_neighbours": [{"atoms": "Si6–C5", "group": "CH₂(Si), which leaves", "length_ang": 1.895, "bond_order": 0.71, "charge": -1.19}, {"atoms": "Si6–O7", "group": "OH", "length_ang": 1.699, "bond_order": 0.7, "charge": -0.92, "hydrogen_bonds_accepted": 0, "angle_from_the_leaving_atom": 119}, {"atoms": "Si6–O8", "group": "OH", "length_ang": 1.81, "bond_order": 0.52, "charge": -0.92, "hydrogen_bonds_accepted": 1, "angle_from_the_leaving_atom": 94}, {"atoms": "Si6–O9", "group": "OH", "length_ang": 1.709, "bond_order": 0.65, "charge": -0.89, "hydrogen_bonds_accepted": 1, "angle_from_the_leaving_atom": 119}, {"atoms": "Si6–O10", "group": "OH", "length_ang": 1.817, "bond_order": 0.51, "charge": -0.85, "hydrogen_bonds_accepted": 2, "angle_from_the_leaving_atom": 91}]}, {"point": "saddle 2", "what": "Between the two ends of its descents, Si6–C5 breaks and H20 moves from O8 to C5.", "unstable_mode_per_cm": "217i", "that_mode_mostly_changes": ["C5–H20", "C5–Si6"], "free_energy_at_25_C_kJ_per_mol": {"ωB97M-V": 87.9, "PBE0-D3(BJ)": 91.3, "r²SCAN-D4": 84.2, "LC-ωPBE-D3(BJ)": 107.0, "ωB97M-V in C-PCM": 81.8}, "energy_without_thermal_terms_by_ωB97M-V_kJ_per_mol": 2.8, "centre": "Si6", "centre's_charge": 1.88, "centre's_neighbours": [{"atoms": "Si6–C5", "group": "CH₂(Si), which leaves", "length_ang": 2.793, "bond_order": 0.18, "charge": -1.29}, {"atoms": "Si6–O7", "group": "OH", "length_ang": 1.669, "bond_order": 0.69, "charge": -0.94, "hydrogen_bonds_accepted": 0, "angle_from_the_leaving_atom": 172}, {"atoms": "Si6–O8", "group": "OH", "length_ang": 1.663, "bond_order": 0.7, "charge": -0.9, "hydrogen_bonds_accepted": 1, "angle_from_the_leaving_atom": 76}, {"atoms": "Si6–O9", "group": "OH", "length_ang": 1.652, "bond_order": 0.72, "charge": -0.9, "hydrogen_bonds_accepted": 1, "angle_from_the_leaving_atom": 85}, {"atoms": "Si6–O11", "group": "OH", "length_ang": 1.655, "bond_order": 0.73, "charge": -0.92, "hydrogen_bonds_accepted": 0, "angle_from_the_leaving_atom": 80}], "other_changing_bonds": [{"atoms": "C5–H20", "length_ang": 2.119, "bond_order": 0.05}]}, {"point": "the products' complex", "molecules": "SiCH₆O₃ + SiH₃O₄⁻ + 3 H₂O", "free_energy_at_25_C_kJ_per_mol": {"ωB97M-V": -100.3, "PBE0-D3(BJ)": -97.6, "r²SCAN-D4": -112.9, "LC-ωPBE-D3(BJ)": -88.1, "ωB97M-V in C-PCM": -110.5}, "energy_without_thermal_terms_by_ωB97M-V_kJ_per_mol": -193.4, "centre": "Si6", "centre's_charge": 1.88, "centre's_neighbours": [{"atoms": "Si6–C5", "group": "CH₃(Si), which leaves", "length_ang": 5.386, "bond_order": 0, "charge": -0.93}, {"atoms": "Si6–O7", "group": "OH", "length_ang": 1.662, "bond_order": 0.7, "charge": -0.95, "hydrogen_bonds_accepted": 0}, {"atoms": "Si6–O8", "group": "O", "length_ang": 1.59, "bond_order": 0.94, "charge": -1.09, "hydrogen_bonds_accepted": 2}, {"atoms": "Si6–O9", "group": "OH", "length_ang": 1.663, "bond_order": 0.7, "charge": -0.95, "hydrogen_bonds_accepted": 0}, {"atoms": "Si6–O10", "group": "OH", "length_ang": 1.655, "bond_order": 0.71, "charge": -0.93, "hydrogen_bonds_accepted": 0}]}], "barrier": {"at_25_C_kJ_per_mol": {"ωB97M-V": 97.7, "PBE0-D3(BJ)": 107.1, "r²SCAN-D4": 104.7, "LC-ωPBE-D3(BJ)": 111.2, "ωB97M-V in C-PCM": 96.0}, "range_over_the_methods_kJ_per_mol": 15.2, "that_range_as_percent_of_ωB97M-V's_barrier": 16, "by_ωB97M-V_it_runs": "from the reactants' complex to saddle 2", "its_parts_by_ωB97M-V_kJ_per_mol": {"energy_in_a_vacuum": 85.1, "the_continuum": 14.8, "zero_point_energy": -2.5, "thermal_enthalpy": -0.1, "minus_T_times_entropy": 0.2}, "the_same_rise_by_the_structures'_B3LYP-D4_kJ_per_mol": 125.6}, "rates": [{"celsius": 25, "barrier_by_ωB97M-V_kJ_per_mol": 97.7, "log10_of_the_rate_per_second_with_1_mol_per_L_of_etchant": {"ωB97M-V": -4.3, "PBE0-D3(BJ)": -6.0, "r²SCAN-D4": -5.6, "LC-ωPBE-D3(BJ)": -6.7, "ωB97M-V in C-PCM": -4.0}, "log10_of_the_dilute_rate_constant_from_the_separate_reactants_by_ωB97M-V_L_per_mol_s": -2.6}, {"celsius": 80, "barrier_by_ωB97M-V_kJ_per_mol": 100.3, "log10_of_the_rate_per_second_with_1_mol_per_L_of_etchant": {"ωB97M-V": -2.0, "PBE0-D3(BJ)": -3.0, "r²SCAN-D4": -2.6, "LC-ωPBE-D3(BJ)": -4.8, "ωB97M-V in C-PCM": -1.3}}], "net_reaction": {"about": "That bond's reaction with the neutral reagent, between separate molecules in the continuum with no explicit water, each at 1 mol/L but for water, which is pure. Against eight measured equilibria, ωB97M-V's net reactions are 28 kJ/mol (109%) too favourable for the four in which HF replaces a borate's OH, and 6 (47%) off on average for the rest.", "smiles": "O + O[Si](O)(O)C[Si](O)(O)O >> C[Si](O)(O)O + O[Si](O)(O)O", "free_energy_at_25_C_kJ_per_mol": {"ωB97M-V": -92.5, "PBE0-D3(BJ)": -86.8, "r²SCAN-D4": -96.4, "LC-ωPBE-D3(BJ)": -86.7, "CCSD(T)": -94.3, "ωB97M-V in C-PCM": -95.8}, "energy_without_thermal_terms_by_ωB97M-V_kJ_per_mol": -73.6}, "other_saddles_or_held_points": {"about": "These are the structures' own B3LYP-D4 energies, with no thermal terms, above the reactants' complex. None is on the paths above.", "list": [{"between": ["the products' complex", "an intermediate with the bond broken and a new group on the centre"], "is_a_saddle": true, "energy_kJ_per_mol": 99.9, "changing_bonds_ang": ["C–H 1.60", "O–H 1.11"]}]}, "starts_in_the_search": 8689, "series": ["Si(OH)₃ bound to a bridging C, in which what changes is the group that leaves", "Si(OH)₃–CH₂Si(OH)₃ with each etchant"], "structures_ang": {"the separate cluster": ["O -1.604 1.434 -2.209", "Si -0.582 0.486 -1.341", "O -1.044 -1.072 -1.614", "O 0.937 0.797 -1.904", "C -0.642 0.689 0.497", "Si 0.423 -0.530 1.393", "O 1.918 -0.326 0.718", "O -0.129 -2.071 1.217", "O 0.475 -0.386 3.029", "H -1.413 2.381 -2.287", "H -1.070 -1.414 -2.521", "H 1.656 0.492 -1.321", "H -1.683 0.580 0.847", "H -0.311 1.711 0.750", "H 2.656 -0.885 1.008", "H -0.440 -2.306 0.327", "H 0.852 0.420 3.411"], "the reactants' complex": ["O 1.665 -0.564 -1.624", "Si 0.021 -0.793 -1.750", "O -0.156 -1.397 -3.302", "O -0.574 -1.861 -0.728", "C -0.855 0.865 -1.663", "Si -0.733 1.919 -0.152", "O -1.079 1.074 1.225", "O -1.796 3.171 -0.351", "O 0.739 2.615 0.072", "O 2.618 0.729 0.636", "O 1.017 -0.314 2.504", "O -2.529 -1.114 0.784", "O 0.819 -2.745 1.277", "H 2.032 -0.137 -0.817", "H 0.206 -0.858 -4.020", "H -1.788 -1.468 0.178", "H -1.929 0.661 -1.832", "H -0.522 1.481 -2.519", "H 2.167 0.314 1.423", "H -1.851 3.837 0.351", "H 1.500 2.019 0.281", "H 3.547 0.859 0.874", "H 0.254 0.185 2.136", "H 0.916 -1.229 2.136", "H -2.535 -1.701 1.555", "H -1.698 0.293 1.133", "H 0.281 -2.434 0.473", "H 0.263 -3.404 1.718"], "saddle 1": ["O -2.510 -1.447 -1.283", "Si -1.279 -0.765 -0.393", "O -1.997 -0.527 1.072", "O -0.005 -1.780 -0.346", "C -0.639 0.839 -1.081", "Si 0.945 1.469 -0.270", "O 1.442 0.950 1.265", "O 2.047 2.300 -1.224", "O 0.282 2.932 0.440", "O 1.766 -0.219 -0.883", "O -1.729 2.017 2.051", "O -0.030 -4.039 -1.795", "O 1.243 -1.713 2.136", "H -2.248 -1.900 -2.099", "H -1.893 0.370 1.478", "H 0.980 -1.072 -0.638", "H -1.421 1.613 -1.059", "H -0.403 0.643 -2.143", "H 1.252 1.598 1.959", "H 2.571 1.727 -1.801", "H -0.090 3.551 -0.204", "H 2.583 -0.435 -0.408", "H -1.011 2.434 1.506", "H -1.402 2.047 2.962", "H -0.030 -3.212 -1.240", "H -0.571 -4.668 -1.296", "H 1.401 -0.758 1.974", "H 0.744 -1.955 1.324"], "intermediate 1": ["O -3.358 1.228 1.002", "Si -2.038 0.222 1.032", "O -2.693 -1.290 1.089", "O -1.253 0.615 2.423", "C -0.968 0.333 -0.474", "Si 0.220 -1.108 -0.800", "O 0.498 -1.588 -2.406", "O -1.079 -2.364 -0.711", "O 0.969 -1.888 0.523", "O 1.645 0.018 -0.857", "O 1.491 1.893 -2.827", "O 2.124 1.875 1.016", "O 1.313 -0.212 2.674", "H -3.212 2.157 1.230", "H -2.206 -1.876 0.441", "H -0.321 0.293 2.554", "H -0.448 1.304 -0.484", "H -1.670 0.338 -1.328", "H 1.168 -1.051 -2.850", "H -1.539 -2.488 -1.553", "H 0.495 -2.692 0.786", "H 2.494 -0.445 -0.911", "H 0.543 2.065 -2.922", "H 1.546 1.211 -2.109", "H 1.404 2.522 0.996", "H 1.908 1.229 0.287", "H 1.695 0.579 2.228", "H 1.274 -0.882 1.950"], "saddle 2": ["O 2.350 0.349 -0.186", "Si 1.701 -1.173 -0.050", "O 3.129 -1.998 0.290", "O 0.756 -1.226 1.339", "C 0.630 -1.707 -1.376", "Si -1.762 -0.267 -1.298", "O -3.118 0.698 -1.434", "O -0.739 0.686 -2.200", "O -1.566 -0.304 0.342", "O -0.951 1.986 1.704", "O -2.294 -1.680 -1.979", "O 1.009 0.756 3.209", "O 0.643 2.505 -0.540", "H 1.831 1.258 3.098", "H 0.098 2.492 0.278", "H 0.959 -0.581 2.061", "H 0.189 -2.696 -1.154", "H 1.121 -1.756 -2.364", "H -3.887 0.433 -0.911", "H 0.070 0.132 -2.269", "H -1.336 1.202 1.239", "H -1.701 2.500 2.039", "H 1.732 1.109 -0.306", "H -1.577 -2.333 -2.022", "H 3.066 -2.962 0.220", "H 0.318 1.297 2.758", "H 0.087 2.032 -1.195", "H -0.758 -0.752 0.708"], "the products' complex": ["O 1.593 0.002 -2.378", "Si 1.737 -0.193 -0.749", "O 1.236 1.187 0.019", "O 0.814 -1.480 -0.263", "C 3.486 -0.518 -0.281", "Si -1.260 -0.050 2.224", "O -0.086 1.095 2.499", "O -2.120 0.232 0.917", "O -0.521 -1.540 2.215", "O -2.214 -0.039 3.576", "O -1.031 0.494 -2.952", "O -1.756 -1.404 -1.066", "O -1.215 2.071 -0.678", "H 0.674 0.188 -2.708", "H 0.401 1.621 -0.305", "H 0.537 1.195 1.747", "H 3.860 -1.430 -0.772", "H 4.133 0.324 -0.573", "H -1.638 1.414 -0.025", "H -1.985 -0.806 -0.274", "H 0.076 -1.664 1.446", "H -1.781 -0.198 4.427", "H -1.399 -0.280 -2.469", "H -1.162 1.221 -2.303", "H -2.332 -2.180 -1.008", "H -0.100 -1.563 -0.648", "H 3.572 -0.655 0.809", "H -1.518 2.955 -0.424"]}, "run_times": ["search by a learned potential (OrbMol-v2) plus a model of solvation (28 atoms): 670 s on 32 vCPUs (AMD EPYC).", "convergence of saddles, with the descents to their ends, by B3LYP-D4 in C-PCM water, in PySCF, 6 runs (28 atoms): 68 to 1,290 s each on 8 vCPUs (AMD EPYC).", "relaxation of the lowest candidates by B3LYP-D4 in C-PCM water, in PySCF, 4 runs (17 to 28 atoms): 227 to 537 s each on 8 vCPUs (AMD EPYC, Intel Xeon).", "vibrations by B3LYP-D4 in C-PCM water, in PySCF, 5 runs (28 atoms): 582 to 841 s each on 32 vCPUs (AMD EPYC).", "def2-TZVPD single points in PySCF, in four functionals in SMD water, and in ωB97M-V also in C-PCM and a vacuum, 7 runs (28 atoms): 551 to 914 s each on 8 vCPUs (AMD EPYC, Intel Xeon).", "search by a learned potential (OrbMol-v2) plus a model of solvation, 3 runs (11 to 17 atoms): 84 to 298 s each on 16 vCPUs (AMD EPYC).", "vibrations by B3LYP-D4 in C-PCM water, in PySCF (17 atoms): 215 s on 16 vCPUs (AMD EPYC).", "relaxation of the lowest candidates by B3LYP-D4 in C-PCM water, in PySCF, 4 runs (3 to 11 atoms): 17 to 108 s each on 4 vCPUs (AMD EPYC).", "vibrations by B3LYP-D4 in C-PCM water, in PySCF, 4 runs (3 to 11 atoms): 7 to 157 s each on 4 vCPUs (AMD EPYC).", "search by a learned potential (OrbMol-v2) plus a model of solvation, 2 runs (3 to 9 atoms): 10 to 208 s each on 4 vCPUs (AMD EPYC).", "def2-TZVPD single points in PySCF, in four functionals in SMD water, and in ωB97M-V also in C-PCM and a vacuum, 5 runs (3 to 17 atoms): 18 to 321 s each on 4 vCPUs (AMD EPYC, Intel Xeon)."]}